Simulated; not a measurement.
{"formula": "Th2Te3O11", "space_group": "P2_1/c", "property": "spin–orbit splittings at the band edges", "method": {"name": "r²SCAN with spin–orbit coupling", "program": "dft", "known_error": "In our tests on 11 semiconductors with no atom heavier than tellurium, r²SCAN's split-off energies were typically 5% under the measured ones (in Carrier and Wei, arXiv:cond-mat/0403409), while its gaps are usually too narrow, and its spin splittings have had only one test against measurement (Sakano et al., arXiv:1205.3005)."}, "notes": ["The bands, and so the gap, were made self-consistent with spin–orbit coupling, with no atom moved.", "The crystal has an inversion, which with time reversal keeps every level twofold, so no band's spins are split.", "Coordinates of k are in the reciprocal axes of the conventional cell.", "The remaining notes are on the crystal's structure and ground state.", "The gap in r²SCAN is typically 20 to 30% too narrow, by our tests."], "values": {"r²SCAN_gap_without_the_coupling_eV": 3.32, "r²SCAN_gap_with_the_coupling_eV": 3.32, "valence_top_at": "zone-boundary point k = (0.5, 0, 0)", "conduction_bottom_at": "Γ", "valence_spin_splitting_meV": 0, "valence_spin_splitting_coefficient_α_eV_Å": 0, "conduction_spin_splitting_meV": 0, "conduction_spin_splitting_coefficient_α_eV_Å": 0}, "structure": {"cell": {"a": 12.472, "b": 5.316, "c": 17.463, "beta": 130.69}, "sites": [["Th", "4e", 0.1489, 0.2285, 0.1013], ["Th", "4e", 0.3447, 0.2112, 0.3964], ["Te", "4e", 0.0553, 0.7058, 0.1918], ["Te", "4e", 0.248, 0.7437, 0.9965], ["Te", "4e", 0.4669, 0.6389, 0.3129], ["O", "4e", 0.0215, 0.6293, 0.072], ["O", "4e", 0.0827, 0.6014, 0.4672], ["O", "4e", 0.1456, 0.1115, 0.7363], ["O", "4e", 0.154, 0.5201, 0.8843], ["O", "4e", 0.2227, 0.594, 0.7393], ["O", "4e", 0.2419, 0.4969, 0.4217], ["O", "4e", 0.2705, 0.5172, 0.0886], ["O", "4e", 0.3464, 0.5068, 0.6143], ["O", "4e", 0.3818, 0.1809, 0.768], ["O", "4e", 0.4199, 0.6017, 0.0318], ["O", "4e", 0.4655, 0.6214, 0.4189]], "relaxed_in": "r²SCAN", "starting_structure": "a measured one from the Crystallography Open Database"}, "ground_state": {"method": "r²SCAN", "program": "dft", "energy_above_hull_meV_per_atom": 1, "magnetic_order": "none"}, "notes_on_the_results": {"notes": ["Without the coupling, neither edge is a threefold level that lies clear of the other bands, so no split-off energy is given."]}, "run_times": {"this_property": ["r²SCAN+SOC single point with band energies (64 atoms, 12 k-points, with a search for the band edges over many further k-points): 68 s on 16 vCPUs (AMD EPYC)."]}}